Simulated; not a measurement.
{"formula": "CaScIn2", "space_group": "Fm-3m", "property": "Bader charges", "method": {"name": "r²SCAN, with Bader's analysis of the density", "program": "our DFT code", "known_error": "In our tests on over 100 crystals, our DFT code's and VASP's mean charges of an element differed by 0.01 e in the median, and by about 0.3 e at most, in perchlorates, where our DFT code's match a calculation with all the electrons."}, "notes": ["A Bader charge is not an oxidation state: in a salt it's usually smaller, and in an alloy it also counts how the atoms share the space.", "Our own script averages the atoms' charges, and gives any maximum of the density on a bond between two like atoms of a non-metal or metalloid to those atoms.", "Electrons between the atoms, as in an electride, count as an atom's unless the density has a maximum there."], "structure": {"cell": {"a": 7.368}, "sites": [["Ca", "4a", 0, 0, 0], ["Sc", "4b", 0.5, 0.5, 0.5], ["In", "8c", 0.25, 0.25, 0.25]], "relaxed_in": "r²SCAN", "starting_structure": "a calculated one from the Alexandria database"}, "values": {"mean_charges_e": {"Ca": 1.28, "Sc": 1.36, "In": -1.32}, "mean_basin_volumes_Å3": {"Ca": 14.2, "Sc": 14.8, "In": 35.5}}, "ground_state": {"method": "r²SCAN", "program": "our DFT code", "energy_above_hull_meV_per_atom": 80, "magnetic_order": "none"}, "run_times": {"this_property": ["Our DFT code, r²SCAN single point with Bader charges (4 atoms, 13×13×13 k-mesh): 11 s on 4 vCPUs (Intel Xeon)."]}}